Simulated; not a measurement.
{"formula": "Ba2CdAs2", "space_group": "Cmc2_1", "property": "second-order optical susceptibility", "method": {"name": "r²SCAN perturbation theory to third order, for the electrons at low frequency with the ions held, on the structure from r²SCAN+rVV10", "program": "The DFT code, with our own scripts for the figures over directions", "known_error": "In our tests on CdTe, ZnGeP₂, GaAs and ZnO, whose gaps in r²SCAN are under 1.5 eV, the largest entries were 1.2, 1.2, 1.35 and 3.2 times those measured with infrared light (ZnO's by Zu et al., arXiv:2304.14532), and a smaller entry was far rougher."}, "notes": ["The response has local fields but no excitons, and keeps r²SCAN's own gap, which is about 0.8 eV on its k-mesh, though a mesh can miss the band edges.", "d is half of χ⁽²⁾, in Voigt's notation with x, y and z along a, b and c. Symmetry, and Kleinman's at low frequency, gives the entries that aren't listed, and all change sign in the inverted crystal.", "A powder's d is Kurtz and Perry's root mean square over orientations, which ignores phase matching. The largest d is a size, without its sign.", "A direction in square brackets is a lattice vector's."], "caution": "The crystal's structure or ground state is in some doubt; see the notes after the results.", "structure": {"cell": {"a": 4.596, "b": 17.388, "c": 8.071}, "sites": [["Ba", "4a", 0, 0.0388, 0], ["Ba", "4a", 0, 0.204, 0.335], ["Cd", "4a", 0, 0.406, 0.1481], ["As", "4a", 0, 0.1715, 0.7277], ["As", "4a", 0, 0.4403, 0.8001]], "relaxed_in": "r²SCAN+rVV10", "starting_structure": "a measured one from the Crystallography Open Database"}, "values": {"powder_d_pm_per_V": 11.3, "largest_d_with_pump_and_harmonic_polarised_alike_pm_per_V": 19.0, "light_polarised_for_that_d": "along [101]", "d_pm_per_V": {"d33": -18.3, "d31": -10.9, "d32": 4.44}, "refractive_indices_for_light_polarised": {"along a": 3.106, "along b": 3.046, "along c": 3.062}, "miller_ratio_pm_per_V": 0.019}, "ground_state": {"method": "r²SCAN+rVV10", "program": "dft", "energy_above_hull_meV_per_atom": 0, "magnetic_order": "none"}, "notes_on_the_results": {"notes": ["Miller's ratio is the powder's d over the cube of the mean linear susceptibility. The run bounds its own numerical error at 0.03 pm/V in an entry of d.", "The remaining notes are on the crystal's structure and ground state.", "Learned potentials relaxed some other structures of this formula and put them higher, and DFT didn't calculate them, so one may still be lower.", "At its size, the gap in r²SCAN+rVV10 is typically 20 to 40% too narrow, by our tests, and can be under half the real one."]}, "run_times": {"this_property": ["r²SCAN DFPT Raman tensors and χ⁽²⁾ with their ground state (10 atoms, 75 k-points, 1,352-point k-mesh for the density and further k-points of its own for the field's response): 29 min on 16 vCPUs (Intel Xeon)."]}}